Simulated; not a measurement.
{"property": "core-level binding energies and their shifts (XPS)", "surface": "amorphous Si₃N₄ with 4.3 NH₂ and 4.3 NH per nm²", "species": "SiMe3(NHSiMe3) (hexamethyldisilazane), adsorbed whole. No atom of it is within bonding distance of the surface, and it has no ordinary hydrogen bond.", "structure_from": "r²SCAN+rVV10 in our DFT code relaxed it, after a search with a learned potential. It's the lowest structure found in which the adsorbate stays whole, and its reactions, which may lead lower, weren't searched for. In that functional it lies at -0.82 eV from the clean slab and the free adsorbate.", "series": ["Core levels after adsorption of trimethylsilyl compounds, Me3SiX, on amorphous Si₃N₄ with 4.3 NH₂ and 4.3 NH per nm², changing the group X"], "slab": "The slab was cut from a glass that learned NEP potentials quenched from the melt, and that r²SCAN+rVV10 relaxed to zero stress. Its lower part is held, and the cut bonds there are capped with H. The learned PET-MAD-S 1.6 annealed both the glass and the slab's top, and r²SCAN+rVV10 then chose among several forms. Here its cell has 33 Si, 47 N, 47 H and 6 C in all, on 1.16 nm², which makes 0.86 of the added species per nm². This is one patch of 1.2 nm² of one glass, whose sites differ from each other and from other patches'. Its top has tetrahedra that share an edge, which may be unusually reactive. The clean face is metastable, as a rearranged form of a slab of 105 atoms lies about 2.9 eV lower in r²SCAN+rVV10.", "definition": "A binding energy is the energy that takes one electron out of that atom's core shell, with the other electrons relaxed and the nuclei held, as in the main line of an X-ray photoelectron spectrum (XPS). It counts from the clean face's vacuum level, with the substrate's own lines held where they are on the clean face, as spectra are aligned in practice. A measured spectrum counts from the sample's Fermi level, and so lies several eV lower, so it's the distances between the lines here, the substrate's included, that compare with one. A shift is this line less the other, so that a positive one is a higher binding energy. Its initial-state part is the change in the depth of the shell's Kohn–Sham level without a hole, and its final-state part is the rest, which is negative where the hole is better screened. Satellites, multiplets and vibrations are left out.", "method": "Plane-wave PAW DFT in VASP 6.6.1, in r²SCAN, HSE06 and PBEsol, all on that one structure, with a cutoff of 450 eV, real-space projectors, Gaussian smearing of 0.05 eV, the Γ point, and the Coulomb kernel cut off across the vacuum. The PAW files are Si_GW, N_GW, H and C. Each energy is the difference of two self-consistent total energies, with and without the hole (ΔSCF). The hole is spherical and has no spin, and the rest of the core is frozen. The runs have no spin. The electron leaves the slab. Our own classical correction turns the thin slab, with a hole in every cell, into a thick solid with one hole. It treats the hole as a charge in a layered dielectric (after Komsa and Pasquarello, Phys. Rev. Lett. 110, 095505, 2013), whose permittivity is the slab's own answer to a field in r²SCAN. With a hole the bands' fillings are held, with few or no empty bands, so VASP's warnings of too few bands and of their order are expected. The energy is minimised until a step gains under 3 meV, or for at most 16 steps (twice, if those still gain over 30), in PBEsol from the ground state's orbitals, and then in each other functional from the last one's. That aims at the state which grows out of the ground state, though where the hole pulls an empty level down, electrons can drift into it. Charges are Bader's, from critic2, and count the hole's own. They're only a rough guide to a shift, since a hole makes its atom's basin swell, and the border between two atoms of one element moves easily. So a species' gain of Bader electrons overstates what the hole draws from the slab, most of all where its atom is bonded to the surface. A bond here is a distance within about 0.4 Å of the sum of two covalent radii.", "scale": "The calculation gives only differences, so each functional is made to match one measured line of each element, which no shift depends on: Si 2p3/2 at 107.1 eV in SiH4 gas (our estimate from the 107.3 eV that Ozaki et al., 2016 give for Si 2p, which we take for the doublet's centre); N 1s at 405.52 eV in NH3 gas (as given by Jana and Herbert, 2023); C 1s at 290.84 eV in CH4 gas (as given by Wang and Chong, 2025).", "known_errors": "Our lab check was on OH, water and small molecules on oxides, half of them on TiO₂. r²SCAN missed 14 measured shifts between two lines of one element in one sample by 0.30 eV on average, or 11% of their mean size (HSE06 by 0.31 eV and PBEsol by 0.29 eV), and by 1.1 at most, and had the right sign in 14 of the 14 of 0.2 eV or more. It missed 4 distances between lines of unlike elements by 0.34 eV on average, or 0.16% (HSE06 by 0.26 eV and PBEsol by 0.53 eV), and by 0.5 at most. That met our own marks. It had no case like this one, with such a species on this sort of substrate, so these values' errors may be larger. On the molecules by which we chose the PAW files, r²SCAN's shifts differed on average from those of all-electron PySCF, whose whole core relaxes, by 0.18 eV for Si (7%; 6 molecules; 0.11 eV in the final-state part alone), 0.04 eV for N (1%; 8 molecules; 0.02 eV in the final-state part alone) and 0.05 eV for C (1%; 10 molecules; 0.03 eV in the final-state part alone). In tests on a few insulators and semiconductors, a line moved by 0.03 eV on average and 0.16 at most with the holes twice as far apart, at the same coverage (21 holes, in PBEsol); by 0.03 eV on average and 0.10 at most with a thicker slab (9 holes, in PBEsol); by 0.01 eV on average and 0.08 at most with a finer k-mesh (15 holes, in PBEsol); by 0.03 eV on average and 0.13 at most with a cutoff of 600 eV and exact projectors (9 holes, in r²SCAN). Between our thin slabs of one compound, the distance of the substrate's own lines from each other varies by up to about 0.4 eV (0.7 in SrTiO₃). No shift of a surface species from a free molecule was checked against measurements, and such a one also has the error of the face's vacuum level. The lines are for this coverage, and include the field of the species in the other cells. In three PBEsol tests outside metals, a quarter of the coverage moved a line by 0.14 to 0.37 eV, or 14 to 27% of the species' change to the vacuum level. A line also depends on its structure: bonds 0.02 Å shorter moved one molecule's Hf 4f by 0.22 eV.", "substrate": {"about": "Its own lines are of a hole on one atom near the clean slab's middle, which is only 5 Å under its outermost atoms, moved by their initial-state shifts to the mean of that element's atoms there.", "binding_energy_eV": {"Si 2p3/2": {"r²SCAN": 105.23, "HSE06": 105.27, "PBEsol": 105.11}, "N 1s": {"r²SCAN": 401.02, "HSE06": 401.07, "PBEsol": 401.17}}, "standard_deviation_of_those_atoms'_levels_in_r²SCAN_eV": {"Si": 0.29, "N": 0.36}, "electronic_permittivity_in_the_slab's_middle_in_r²SCAN": 4.1, "change_of_the_vacuum_level_from_the_clean_face's_in_r²SCAN_eV": 0.51}, "lines": [{"line": "Si 2p3/2", "atom": "Si1", "which_is": "Si in SiMe3(NHSiMe3) (which has no bond to the surface), bonded to N and 3 C", "atoms_like_it_with_itself": 2, "bond_lengths_ang": {"N": [1.74], "C": [1.86, 1.88, 1.88]}, "height_over_the_clean_face's_outermost_heavy_atom_ang": 1.5, "binding_energy_eV": {"r²SCAN": 104.41, "HSE06": 104.42, "PBEsol": 104.36}, "shifts": [{"from": "the substrate's own line", "eV": {"r²SCAN": -0.82, "HSE06": -0.85, "PBEsol": -0.75}, "initial-state_part_in_r²SCAN_eV": -1.28, "final-state_part_in_r²SCAN_eV": 0.46}, {"from": "free SiMe3(NHSiMe3)'s Si bonded to N and 3 C", "eV": {"r²SCAN": -1.48, "HSE06": -1.5, "PBEsol": -1.52}, "initial-state_part_in_r²SCAN_eV": -0.58, "final-state_part_in_r²SCAN_eV": -0.9}], "in_r²SCAN": {"bader_charge_without_and_with_the_hole_e": [2.87, 2.14], "species'_gain_of_bader_electrons_with_the_hole": 0.07, "correction_for_the_hole's_images_already_included_eV": 2.89}}, {"line": "N 1s", "atom": "N2", "which_is": "N in SiMe3(NHSiMe3) (which has no bond to the surface), bonded to H and 2 Si", "atoms_like_it_with_itself": 1, "bond_lengths_ang": {"H": [1.02], "Si": [1.73, 1.74]}, "height_over_the_clean_face's_outermost_heavy_atom_ang": 1.0, "binding_energy_eV": {"r²SCAN": 401.46, "HSE06": 401.48, "PBEsol": 401.5}, "shifts": [{"from": "the substrate's own line", "eV": {"r²SCAN": 0.44, "HSE06": 0.4, "PBEsol": 0.34}, "initial-state_part_in_r²SCAN_eV": -0.07, "final-state_part_in_r²SCAN_eV": 0.51}, {"from": "free SiMe3(NHSiMe3)'s N bonded to H and 2 Si", "eV": {"r²SCAN": -1.65, "HSE06": -1.64, "PBEsol": -1.69}, "initial-state_part_in_r²SCAN_eV": -0.58, "final-state_part_in_r²SCAN_eV": -1.07}], "in_r²SCAN": {"bader_charge_without_and_with_the_hole_e": [-1.99, -1.58], "species'_gain_of_bader_electrons_with_the_hole": 0.09, "correction_for_the_hole's_images_already_included_eV": 2.85}}, {"line": "C 1s", "atom": "C3", "which_is": "C in SiMe3(NHSiMe3) (which has no bond to the surface), bonded to 3 H and Si", "atoms_like_it_with_itself": 6, "bond_lengths_ang": {"H": [1.09, 1.09, 1.09], "Si": [1.88]}, "height_over_the_clean_face's_outermost_heavy_atom_ang": 2.7, "binding_energy_eV": {"r²SCAN": 288.27, "HSE06": 288.28, "PBEsol": 288.28}, "shifts": [{"from": "free SiMe3(NHSiMe3)'s C bonded to 3 H and Si", "eV": {"r²SCAN": -1.32, "HSE06": -1.32, "PBEsol": -1.36}, "initial-state_part_in_r²SCAN_eV": -0.55, "final-state_part_in_r²SCAN_eV": -0.77}], "in_r²SCAN": {"bader_charge_without_and_with_the_hole_e": [-0.67, -1.39], "species'_gain_of_bader_electrons_with_the_hole": 0.06, "range_of_the_like_atoms'_initial-state_shifts_from_this_one_eV": [-0.31, 0.05], "correction_for_the_hole's_images_already_included_eV": 3.01}}], "agreement_of_the_functionals": {"shifts_whose_sign_they_agree_on": 5, "shifts_whose_sign_they_disagree_on": 0, "their_mean_span": "0.07 eV, or 6% of the shifts' mean size"}, "clean_face's_top_atoms'_binding_energies_in_r²SCAN_eV": ["N bonded to 2 H and Si, 1.0 Å deep: 402.50", "Si bonded to 4 N, 2.6 Å deep: 105.38", "N bonded to H and 2 Si, 2.2 Å deep: 401.38", "N bonded to 3 Si, 3.2 Å deep: 400.43", "N bonded to 3 Si, 3.0 Å deep: 401.13"], "structure": {"about": "In Å, with z along the outward normal. The atoms with lines are numbered, and the rest of the species and the slab's nearest atoms follow.", "cell_ang": [[10.728, 0.0, 0.0], [0.593, 10.854, 0.0], [0.0, 0.0, 24.0]], "atoms": ["Si1 0.00 0.00 0.00", "N2 0.16 1.68 -0.44", "C3 1.35 -0.52 1.19", "C -1.65 -0.32 0.84", "H -2.48 -0.05 0.19", "H -1.76 -1.38 1.10", "H -1.75 0.25 1.77", "C 0.15 -1.04 -1.54", "H -0.50 -0.66 -2.33", "H -0.18 -2.06 -1.33", "H 1.17 -1.04 -1.90", "H 1.26 -0.06 2.18", "H 2.34 -0.26 0.80", "H 1.33 -1.60 1.33", "C 0.71 2.76 2.24", "Si -0.02 3.09 0.55", "C 0.88 4.52 -0.24", "C -1.83 3.54 0.78", "H 0.18 1.98 2.78", "H 0.66 3.67 2.85", "H 1.76 2.46 2.18", "H 1.93 4.28 -0.44", "H 0.41 4.79 -1.19", "H 0.86 5.40 0.41", "H -1.95 4.49 1.32", "H -2.35 2.77 1.35", "H -2.32 3.63 -0.19", "H 0.07 1.86 -1.43", "H 2.07 1.49 -1.92", "H 1.67 6.93 -1.89", "H -2.22 5.93 -0.79", "H 3.07 7.80 -2.25", "N 0.91 2.67 -3.60", "H 1.29 8.30 -3.79", "N 2.78 0.86 -2.26", "H 3.25 0.40 -1.49", "H -3.34 1.51 -1.70", "H -3.77 5.58 -1.13", "N -1.40 4.22 -2.99", "N -2.90 -1.67 -2.35", "H -3.42 -0.82 -2.19", "N -2.95 6.07 -1.47", "H -3.00 -2.31 -1.57", "N -1.22 1.41 -4.17", "H 3.89 4.25 -2.55", "N -3.46 2.18 -2.45", "H 1.87 2.95 -3.44", "Si 0.02 4.08 -4.04", "N 2.54 6.95 -2.40", "N 0.69 -0.34 -5.09", "N 1.00 5.48 -4.08", "N -2.00 -1.28 -5.01"]}, "run_times": ["the ground state of a slab in VASP, in PBEsol and then r²SCAN and then HSE06, with its answer to a field (133 atoms): 1,062 s on 16 vCPUs (AMD EPYC).", "a core hole of a slab in VASP, in PBEsol and then r²SCAN and then HSE06, 3 runs (133 atoms): 389 to 577 s each on 16 vCPUs (AMD EPYC, Intel Xeon)."]}